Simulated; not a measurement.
{"formula": "Sc2Co2Si", "space_group": "C2/c", "property": "band gap", "method": {"name": "HSE06, without phonons or spin–orbit coupling", "program": "dft", "known_error": "In our tests HSE06 closed several narrow gaps, of up to 0.3 eV, and an optical one of 0.75 eV. A zero can also be false where the real crystal has a lower symmetry."}, "notes": ["The remaining notes are on the crystal's structure and ground state.", "r²SCAN puts the magnetic metals Cr, Fe and Co too low in energy beside many of their compounds, so one that has been made can seem unstable, most of all where that element is among its competing phases.", "r²SCAN can give a metal moments that are too large, or that the real one lacks, and can choose the wrong order."], "values": {"band_gap_eV": 0.0, "sizes_of_the_largest_moments_within_atomic_spheres_μB": {"Co": 1.36, "Sc": 0.17}}, "structure": {"cell": {"a": 8.654, "b": 5.052, "c": 7.147, "beta": 103.69}, "sites": [["Sc", "8f", 0.148, 0.1468, 0.1471], ["Co", "8f", 0.1365, 0.3585, 0.5029], ["Si", "4e", 0, 0.6315, 0.25]], "relaxed_in": "r²SCAN", "starting_structure": "a calculated one from the Alexandria database"}, "ground_state": {"method": "r²SCAN", "program": "dft", "energy_above_hull_meV_per_atom": 80, "band_gap_eV": 0.0, "magnetic_order": "antiferromagnetic"}, "run_times": {"this_property": ["HSE06 single point with band energies (10 atoms, 108 k-points, bands at 9 k-points, spin-polarised): 95 s on 16 vCPUs (Intel Xeon 6975P-C).", "HSE06 single point (10 atoms, 108 k-points, spin-polarised): 78 s on 16 vCPUs (AMD EPYC).", "Together these used 46 vCPU-minutes."]}}